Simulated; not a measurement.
{"formula": "CeSi", "space_group": "Pnma", "property": "relaxed structure and ground state", "method": {"name": "rev-vdW-DF2", "program": "VASP 6.6.1", "in_general": "The crystal is relaxed with density functional theory in VASP, a plane-wave PAW code, using rev-vdW-DF2, a nonlocal van der Waals functional, with spin. DFT starts from a learned potential's guess (PET-MAD or PET-OMat) where that lies near the starting structure, and from the starting structure too where the guess goes far. A few collinear magnetic orders are tried wherever a moment survives, and the relaxation keeps the starting symmetry unless such an order lowers it. All this is at 0 K, for perfectly ordered crystals, without zero-point energy, spin–orbit coupling or a Hubbard U. VASP gives the energies, forces and stresses, and our own optimiser moves the atoms and the cell, with the stress corrected for the finite cutoff.", "caveats": ["A partly filled f shell can have several states, which VASP didn't search, so this one may not be the lowest. We haven't tested this functional against measurements on such crystals."]}, "notes": ["Ce's 4f electrons are in the valence. Functionals often place such levels poorly, and we haven't tested rev-vdW-DF2 on them.", "A partly filled f shell can have several states, which VASP didn't search, so this one may not be the lowest. We haven't tested this functional against measurements on such crystals."], "caution": "Some of these results are doubtful; see the notes after them.", "structure": {"cell": {"a": 8.179, "b": 3.873, "c": 5.822}, "sites": [["Ce", "4c", 0.1809, 0.25, 0.1144], ["Si", "4c", 0.0347, 0.25, 0.6234]], "relaxed_in": "rev-vdW-DF2", "starting_structure": "a measured one from the Crystallography Open Database", "before_relaxation": {"space_group": "Pnma", "cell": {"a": 8.3, "b": 3.955, "c": 5.952}, "sites": [["Ce", "4c", 0.1794, 0.25, 0.113], ["Si", "4c", 0.0336, 0.25, 0.6205]]}}, "values": {"volume_Å3_per_atom": 23.05, "density_g_per_cm3": 6.06, "formation_energy_eV_per_atom": -0.623, "band_gap_eV": 0.0, "magnetic_order": "ferromagnetic", "net_spin_moment_μB_per_formula_unit": 0.79, "largest_atomic_spin_moment_μB": 0.65}, "measured": ["Measured at an unlisted temperature: a = 8.300 Å, b = 3.955 Å and c = 5.952 Å (Schobinger-Papamantellos and Buschow, Journal of Magnetism and Magnetic Materials 130, 242, 1994; COD 1528027). The relaxed volume is 5.6% smaller. In the measured cell, the relaxed fractional coordinates put every atom within 0.02 Å of its measured place."], "notes_on_the_results": {"notes": ["Relaxed CeSi: space group Pnma, 8 atoms in the primitive cell, 23.05 Å³ per atom, 6.06 g/cm³", "Neighbours: Ce has 7 Si at 3.03 to 3.21 Å and 8 Ce (4 at 3.67, 2 at 3.78 and 2 at 3.87 Å). Si has 2 Si at 2.48 Å (103° apart) and 7 Ce at 3.03 to 3.21 Å.", "Formation energy: −0.623 eV per atom, from fcc Ce (space group Fm-3m) and Si (space group Fd-3m).", "Magnetism: undecided, since the lowest states are too close to rank with confidence. The results here are for one of them, which is ferromagnetic, with a net moment of 0.79 μB per formula unit (μ₀M = 0.200 T). The moments within atomic spheres, whose radii are about 0.4 of each atom's shortest bond and so grow with it, are Ce 0.65 μB.", "This is the lowest state found from 14 collinear starts. On the structure relaxed from parallel spins, rougher runs with fewer k-points give the states these energies in meV per Ce, by the share of Ce–Ce pairs that are opposed: parallel, 0; half at 3.67 Å, none at 3.78 Å and none at 3.87 Å, +4.5; half at 3.67 Å, half at 3.78 Å and none at 3.87 Å, +7.5; half at 3.67 Å, half at 3.78 Å and all at 3.87 Å, +8.1; all at 3.67 Å, none at 3.78 Å and none at 3.87 Å (0.5 μB on Ce), +10.1. The list leaves out further states, from +9.1 up.", "Band gap (rev-vdW-DF2): none, so it is a metal. The density of states at the Fermi level, averaged over about 0.1 eV, is 3.02 per eV per atom. Its spin polarisation is 60%, in favour of the majority spin."]}, "run_times": {"this_calculation": ["VASP, rev-vdW-DF2 single point, 12 runs (8 atoms): from 36 s (36 k-points, spin-polarised, light settings) to 6.5 min (120 k-points, spin-polarised, light settings) on 16 vCPUs, summing to 26 min.", "VASP, rev-vdW-DF2 single point, 9 runs (16 atoms, spin-polarised): from 3.5 min (64 k-points, light settings) to 6.8 min (128 k-points) on 32 vCPUs, summing to 39 min.", "The learned potential PET-OMat, finite-difference Hessian to precondition DFT's relaxation, 2 runs: 8 s (16 atoms) and 9 s (8 atoms) on 4 vCPUs (Intel Xeon).", "VASP, rev-vdW-DF2 relaxation (8 atoms, 108 k-points, spin-polarised, 5 steps): 6.3 min on 16 vCPUs (Intel Xeon).", "VASP, rev-vdW-DF2 relaxation (16 atoms, 72 k-points, spin-polarised, 7 steps): 24 min on 32 vCPUs (AMD EPYC).", "VASP, rev-vdW-DF2 single point with band energies (8 atoms, 256 k-points, bands at 137 k-points, spin-polarised): 5.0 min on 16 vCPUs (Intel Xeon).", "Together these used 44 vCPU-hours."]}}